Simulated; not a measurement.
{"formula": "Y2CoSe", "space_group": "Cmcm", "property": "magnetocrystalline anisotropy and orbital moments", "method": {"name": "r²SCAN with spin–orbit coupling, in the projected form, by second variation, summed by tetrahedra", "program": "dft", "known_error": "On 20 ferromagnetic metals in our tests, given their measured structures and orders, it had the measured easy direction for 16 and the anisotropy constant within a factor of two for 10, but another order can reverse its sign. r²SCAN has no unique form for spins that can tilt. On 60 random magnets with small cells, in the DFT code but with smearing, older PAW data and coarser k-meshes, the spin–orbit part in its multicollinear form, which we trust less, differed from the projected form's by a median of 21%, and had the other sign for 6. In the projected form, second variation came within 10% of self-consistent runs for 56 of the 58 of those that had both."}, "notes": ["The anisotropy is for 0 K, and includes the dipolar energy. We haven't tested the orbital moments against measurements.", "An element's sites are numbered as they come in the structure.", "The remaining notes are on the crystal's structure and ground state.", "r²SCAN can give a metal moments that are too large, or that the real one lacks, and can choose the wrong order."], "values": {"anisotropy_constant_MJ_per_m3": 0.045, "anisotropy_energy_meV_per_magnetic_atom": 0.025, "easy_axis": "a", "hard_axis": "b", "direction_is_clear_of_the_k_point_error": true, "orbital_moments_μB": {"spins along a": {"Y2": -0.004, "Co": 0.066}, "spins along c": {"Y2": -0.006, "Co": 0.062}}}, "structure": {"cell": {"a": 4.065, "b": 22.552, "c": 3.981}, "sites": [["Y", "4c", 0, 0.0648, 0.25], ["Y", "4c", 0, 0.321, 0.25], ["Co", "4c", 0, 0.4756, 0.25], ["Se", "4c", 0, 0.1929, 0.25]], "relaxed_in": "r²SCAN", "starting_structure": "a calculated one from the Alexandria database"}, "ground_state": {"method": "r²SCAN", "program": "dft", "energy_above_hull_meV_per_atom": 28, "magnetic_order": "antiferromagnetic"}, "notes_on_the_results": {"notes": ["In the calculated order, spins are parallel out to 3.98 Å, and opposed in all of the Co–Co pairs at 4.07 Å and in all at 4.66 Å. The real crystal's pattern can be another.", "Spin–orbit coupling is added to the collinear state by second variation. In r²SCAN the spin moments within atomic spheres are Y2 ±0.07, Co ±1.57 μB.", "The easiest direction is a. Spins along c cost 0.0255 meV per magnetic atom more, and along b, the hardest, 0.1087. The barrier between the first two is K = 0.045 MJ/m³, to within about 0.006 from the k-points and how they are summed. The order has less symmetry than the crystal, and this is for the domain whose spins are reversed by the shortest step along [1 −1 0] and kept by that along [110].", "In meV per magnetic atom, the energy along c less that along a is made of +0.062 from spin–orbit coupling in second variation with smearing, −0.007 from removing the smearing and −0.029 from the dipolar fields between the atoms (without a sample's shape). Half the change in each element's spin–orbit energy is Y +0.011, Co +0.051, Se −0.001. That splits what two elements cause together equally between them, and would add up to the first part if second order were exact.", "Orbital moments are means over a site's atoms, projected on orthogonalised (Löwdin) atomic orbitals, in second variation, and positive where parallel to the atom's spin.", "The dipolar part is summed over the spin density of the run without spin–orbit coupling. It leaves out each atom's field on itself, taking an atom to be all the points that lie nearest to it. With touching spheres as the atoms, it would be −0.034 meV per magnetic atom, in place of −0.029.", "In its projected form, r²SCAN sees the spin density only along the direction that is being tested, so a tilt of the spins away from that direction has no exchange field.", "The finest k-mesh has 960 points. The directions' energies are summed on it by tetrahedra, which have no smearing but converge more slowly with the k-mesh. The density, the spin and orbital moments and the elements' shares have a Gaussian smearing of 0.1 eV. The PAW data and the cutoff, of 561 eV, are the defaults of the DFT code."]}, "run_times": {"this_property": ["r²SCAN single point (16 atoms, 120 k-points, spin-polarised): 55 s on 8 vCPUs (Intel Xeon).", "NumPy and SciPy, dipolar sum over the spin density: 12 s on 8 vCPUs (Intel Xeon).", "r²SCAN single point with force-theorem magnetic anisotropy, continued from the converged state (16 atoms, 120 k-points, 960-point k-mesh for the non-self-consistent bands, spin-polarised): 9.6 min on 8 vCPUs (Intel Xeon).", "Together these used 86 vCPU-minutes."]}}